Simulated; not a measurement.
{"formula": "PbCN2", "space_group": "Pnma", "property": "dielectric response", "method": {"name": "r²SCAN perturbation theory for the field, and r²SCAN+rVV10 finite displacements for the vibrations, at 0 K", "program": "dft", "known_error": "In our tests of r²SCAN on salts of Pb or Bi, without spin–orbit coupling, the static permittivity was typically 17% from the measured one and up to 68% (12 crystals), and no electronic permittivity under 10 was compared with a measurement."}, "notes": ["The indices and the reflectance, at normal incidence, hold well below the gap and above the vibrations, and the polarisability is by Clausius and Mossotti's relation. A single permittivity is a mean over directions, and the single index and the reflectance follow from the mean electronic permittivity. The principal indices are listed lowest first, and the birefringence is their spread.", "Tensors have x along a and y in the plane of a and b, and a Born tensor is that of the atom at its site's listed position, with a row for each direction of the field. An element's sites are numbered in the structure's order.", "The listed frequencies are harmonic, at Γ and transverse, with each degenerate set given once. Stability away from Γ wasn't calculated.", "The remaining notes are on the crystal's structure and ground state.", "With spin–orbit coupling a gap in r²SCAN+rVV10 is usually too narrow, so it needn't be nearer the real one than the gap without."], "caution": "Some of these results are doubtful; see the notes after them.", "values": {"static_permittivity": 35.9, "electronic_permittivity": 5.75, "ionic_permittivity": 30.2, "refractive_index": 2.4, "principal_refractive_indices": [2.127, 2.223, 2.788], "birefringence": 0.661, "reflectance_below_the_gap": 0.169, "electronic_polarisability_Å3_per_formula_unit": 9.08, "static_permittivity_tensor": [[39.1, 0, 0], [0, 53.4, 0], [0, 0, 15.2]], "electronic_permittivity_tensor": [[7.77, 0, 0], [0, 4.52, 0], [0, 0, 4.94]], "born_charges_e": [{"site": "Pb", "mean": 3.57, "tensor": [[3.9, 0, 0.59], [0, 3.81, 0], [-0.21, 0, 3.01]]}, {"site": "C", "mean": 1.86, "tensor": [[5.65, 0, -2.89], [0, -0.75, 0], [-2.69, 0, 0.7]]}, {"site": "N1", "mean": -2.61, "tensor": [[-4.65, 0, -1.37], [0, -1.68, 0], [-1.27, 0, -1.51]]}, {"site": "N2", "mean": -2.82, "tensor": [[-4.9, 0, 0.64], [0, -1.38, 0], [1.3, 0, -2.19]]}], "infrared_active_frequencies_cm-1": [29, 51, 83, 110, 117, 176, 183, 255, 355, 365, 635, 647, 651, 1291, 1292, 1978, 2012], "permittivity_that_each_adds": [0.58, 0.0, 16.3, 7.74, 1.94, 0.55, 2.24, 0.02, 0.24, 0.03, 0.02, 0.02, 0.01, 0.0, 0.01, 0.07, 0.4], "other_optical_frequencies_cm-1": [16, 33, 40, 54, 65, 98, 106, 108, 114, 150, 157, 173, 186, 201, 247, 249, 260, 303, 309, 636, 640, 641, 656, 657, 1300, 1300, 1958, 1988], "highest_polar_longitudinal_frequency_cm-1": 2164}, "structure": {"cell": {"a": 5.535, "b": 3.83, "c": 11.714}, "sites": [["Pb", "4c", 0.1097, 0.25, 0.1378], ["C", "4c", 0.3814, 0.25, 0.9005], ["N", "4c", 0.0812, 0.25, 0.6425], ["N", "4c", 0.1723, 0.25, 0.9392]], "relaxed_in": "r²SCAN+rVV10", "starting_structure": "a calculated one from the Materials Project"}, "ground_state": {"method": "r²SCAN+rVV10", "program": "dft", "energy_above_hull_meV_per_atom": 53, "magnetic_order": "none"}, "notes_on_the_results": {"notes": ["Light that passes straight through the layers has indices of 2.127 and 2.788, which differ by 0.661.", "For a field straight across the layers the static permittivity is 15.2. Of the 30.2 that the ions add to the mean permittivity, 16.3 comes from the vibration at 83 cm⁻¹ (kinetic energy 56% N, 28% C and 16% Pb) and 7.74 from that at 110 cm⁻¹ (69% N, 20% C and 12% Pb). The lowest vibration that adds 0.1 or more is at 29 cm⁻¹ (81% Pb and 13% N), and adds 0.58. The polar vibrations' mean frequency, weighted by what each adds and taken over inverse squares, is 87 cm⁻¹.", "The lowest optical vibration's kinetic energy is 97% Pb, and the highest one's 72% C and 28% N.", "The lowest frequency is too near zero to tell whether the crystal would distort, since for such a vibration a real one under 20 cm⁻¹ can't be told from an imaginary one.", "The structure's symmetry forbids piezoelectricity.", "The remaining notes are on the crystal's structure and ground state.", "Spin–orbit coupling narrows the gap in r²SCAN+rVV10 little, if at all. In our tests on such compounds of Pb, Bi or Po, that gap was typically 20 to 30% narrower than HSE06's, which may itself be too wide."]}, "run_times": {"this_property": ["r²SCAN+rVV10 finite-difference Γ-point phonons with their ground state (16 atoms, 64 k-points): 53 s on 16 vCPUs (Intel Xeon).", "r²SCAN DFPT permittivity and Born charges with their ground state (16 atoms, 64 k-points, further k-points of its own for the field's response): 19 s on 16 vCPUs (AMD EPYC).", "Together these used 19 vCPU-minutes."]}}